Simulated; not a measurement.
{"material": "amorphous SiO₂/largely crystalline HfO₂ with an oxide layer of 50% Ac and 50% Ge", "family": "dipole layers between amorphous silica and largely crystalline hafnia", "design": {"dopant": "Ge", "codopant": "Ac", "share": 50}, "added_cations_1e14_per_cm2": {"Ac": 3.63, "Ge": 3.63}, "method": "Learned potentials made this structure. NEP89 quenched the two films, and PET-MAD relaxed them, and then, with every mass set to 25 u, melted the middle of the stack at 5000 K, held it at 3200 K for 4.5 ps, cooled it to 1400 K in 9 ps and then to 100 K, and relaxed it. r²SCAN at 500 eV (PAW, Γ point, dipole correction) then relaxed it for up to 12 steps, towards 0.12 eV/Å. Atoms tagged 0 stayed where the potentials put them, and those tagged 2 moved as one body. The undoped stacks' and crystalline oxides' values were calculated beforehand in the DFT code, with the same PAW files. A threshold shift is the vacuum step of a blank, which is the same stack with a layer of HfO₂, less this stack's.", "check_against_measurements": "This method missed its check: for six elements, differences between mean shifts were 0.32 V off, where 0.25 was allowed and predicting no change gives 0.44. That supports a large change's direction, and not its size. The other quantities are unchecked. No measured shift was compared for Ac. No measured shift was compared for Ge.", "limits": "There is no silicon channel, gate metal or fixed charge, and the layer was put at the interface by hand. The potentials have no explicit long-range electrostatics. PET-MAD's energies favour large dipoles more than r²SCAN's do, so it probably exaggerates differences between layers. The slab's free faces can set its gap. The melt's height is fixed by an assumed volume for each oxide, which the added thickness mostly repeats.", "note": "This is one small glass. Its step scatters from glass to glass by 0.6 to 1.2 V, depending on the layer, so only the mean of many is a prediction. A state's shares are as the DFT code divides it among the atoms, and another division would give other shares.", "zero_of_the_shifts": "The blank only adds HfO₂ to HfO₂, which should shift nothing, yet its vacuum step lies 0.26 ± 0.05 V from that of the stack with no layer, for an unknown cause. So the zero of these shifts is unsure by about that much, and those from the blank were mostly more negative than the measured ones.", "threshold_shift_of_all_cells_V": {"mean": -0.442, "standard_error": 0.082, "cells": 124, "mean_from_the_stack_with_no_layer": -0.177}, "r2SCAN": {"vacuum_step_hafnia_less_silica_eV": -0.4, "slab_gap_eV": 4.338, "highest_filled_state_shares": {"O": 0.95, "Si": 0.0, "Hf": 0.04, "Ge": 0.0, "Ac": 0.01}, "lowest_empty_state_shares": {"O": 0.66, "Si": 0.12, "Hf": 0.05, "Ge": 0.08, "Ac": 0.09}, "threshold_shift_V": -1.441, "largest_force_left_eV_per_angstrom": 0.447, "dopants": {"Ac": {"effective_coordination_number": 5.91, "oxygen_bond_angstrom": 2.522, "share_of_its_oxygens_on_Si": 0.3, "share_of_its_oxygens_on_Hf": 0.6}, "Ge": {"effective_coordination_number": 4.15, "oxygen_bond_angstrom": 1.774, "share_of_its_oxygens_on_Si": 0.07, "share_of_its_oxygens_on_Hf": 0.73}}, "Si_O_Si_bridges": 45, "oxygens_on_one_Si": 6, "O_O_bonds": 0}, "structure_from_the_learned_potentials": {"cell_angstrom": [10.5, 10.5, 30.0], "elements": "O Si O Si O O Si Si O Si O Si O O O O Si O O O O Si Si O O O Si O O O O O Si O O O O Si O O O O Si O O Si Si Si O O O Si O O Si O O O O O O Si Si O O O O O Si Si Si Si O Hf O O Hf O O O Hf Hf O O O Hf O Hf O Hf O O Hf O O O O Hf O O O O O Hf Hf O O Hf Hf O O Hf Hf O Hf O O Hf O O O O O O O O Hf O Hf O Hf O O O O O O Hf O O O Hf Hf Hf O Ge O Ac O O O Ge O Ac O O O O Ge Ac Ac O O Ge O O", "tags": "0011100001111100010101111001100101010111011010111111001101100000000000111122222221121211112122221211111121212222222221211112222111221212111121111111111111111111111111", "positions_angstrom": [[10.264, 2.8, 5.729], [2.263, 7.018, 7.274], [3.795, 8.668, 16.785], [7.637, 10.426, 12.299], [2.564, 6.554, 11.52], [3.798, 2.827, 8.519], [10.419, 5.594, 7.769], [8.931, 3.667, 6.238], [3.517, 6.931, 6.271], [2.82, 8.109, 12.151], [5.864, 1.938, 10.388], [3.431, 3.681, 9.82], [7.957, 4.252, 12.013], [4.52, 0.136, 10.995], [2.628, 7.058, 8.854], [5.298, 7.05, 8.095], [6.586, 6.3, 8.687], [0.473, 0.552, 11.127], [7.691, 7.498, 8.752], [8.945, 6.494, 10.906], [1.378, 5.684, 7.091], [10.439, 0.811, 12.66], [5.835, 7.952, 12.979], [8.938, 2.557, 10.185], [1.914, 8.975, 11.153], [4.754, 1.205, 6.577], [3.985, 2.627, 6.914], [7.206, 10.112, 10.734], [9.871, 7.912, 18.545], [5.816, 10.239, 8.548], [1.142, 0.468, 6.36], [4.462, 8.169, 12.058], [9.658, 3.0, 8.8], [7.478, 1.579, 12.361], [2.437, 2.69, 6.366], [5.367, 3.998, 14.441], [10.167, 6.987, 8.546], [7.6, 5.733, 11.412], [4.802, 1.727, 13.146], [1.166, 3.945, 17.066], [7.506, 3.908, 5.452], [9.169, 10.234, 12.77], [5.902, 0.297, 10.054], [3.308, 9.922, 7.67], [1.002, 0.605, 13.819], [5.055, 7.336, 6.507], [0.684, 9.681, 10.313], [9.099, 7.506, 9.634], [6.652, 5.577, 10.126], [9.871, 2.364, 12.616], [9.785, 8.831, 10.262], [4.544, 2.619, 14.513], [1.452, 8.335, 6.766], [1.031, 9.946, 8.766], [2.81, 5.955, 10.016], [3.519, 2.79, 11.174], [5.306, 8.948, 6.284], [4.24, 5.122, 10.007], [6.796, 6.751, 12.395], [5.923, 6.235, 5.642], [10.247, 4.506, 8.952], [1.723, 9.815, 7.344], [6.281, 4.722, 6.213], [6.855, 5.044, 7.702], [4.933, 3.802, 6.285], [8.547, 2.899, 7.621], [9.44, 5.187, 6.548], [0.447, 2.175, 8.214], [0.943, 2.064, 6.645], [4.836, 10.209, 7.242], [4.662, 1.686, 11.537], [8.524, 2.728, 11.769], [5.753, 8.261, 18.742], [9.506, 6.409, 17.127], [0.716, 6.386, 24.485], [0.71, 8.827, 24.546], [9.465, 2.44, 24.124], [2.461, 6.435, 22.526], [4.211, 6.384, 24.483], [2.462, 1.187, 22.542], [2.461, 7.681, 24.115], [2.445, 1.487, 20.486], [6.662, 9.364, 13.103], [9.462, 9.16, 22.733], [7.962, 7.435, 16.657], [5.964, 2.439, 24.124], [9.492, 5.429, 19.002], [7.64, 4.224, 19.23], [0.747, 5.309, 20.9], [2.416, 6.814, 20.43], [5.959, 6.439, 22.525], [8.358, 4.546, 16.892], [0.714, 5.022, 23.008], [2.462, 3.905, 22.727], [7.713, 8.828, 24.548], [0.713, 3.584, 24.542], [7.647, 0.157, 20.746], [9.462, 7.683, 24.116], [7.758, 2.64, 20.552], [0.704, 7.94, 20.696], [4.195, 7.859, 20.633], [2.559, 3.165, 19.188], [4.244, 0.047, 20.807], [9.512, 6.851, 20.494], [4.212, 10.274, 23.024], [9.443, 2.903, 18.634], [9.465, 6.435, 22.529], [0.813, 9.424, 19.057], [7.714, 10.275, 23.026], [5.964, 3.91, 22.729], [7.714, 1.142, 24.501], [2.463, 2.437, 24.124], [0.712, 10.274, 23.025], [9.466, 3.905, 22.725], [7.716, 5.022, 23.006], [0.716, 1.14, 24.501], [4.211, 8.826, 24.544], [9.398, 1.375, 20.411], [4.214, 1.14, 24.5], [5.445, 0.56, 18.535], [4.139, 5.293, 20.645], [3.057, 6.1, 15.878], [2.438, 8.199, 18.905], [5.964, 9.164, 22.737], [7.716, 3.584, 24.539], [5.963, 1.191, 22.542], [5.962, 7.682, 24.115], [4.127, 4.71, 17.806], [2.112, 8.174, 15.822], [0.603, 2.556, 20.611], [4.212, 5.021, 23.007], [2.462, 9.16, 22.733], [7.722, 5.337, 20.911], [9.463, 1.186, 22.543], [0.755, 0.048, 20.867], [7.711, 6.387, 24.479], [1.841, 5.753, 18.714], [4.081, 9.347, 19.07], [0.596, 6.863, 16.111], [6.425, 5.777, 18.782], [4.212, 3.583, 24.54], [0.655, 4.054, 19.265], [5.973, 1.502, 20.436], [6.053, 6.909, 20.391], [9.767, 0.259, 18.773], [2.505, 5.073, 17.206], [7.301, 2.027, 17.281], [5.584, 6.895, 16.656], [7.81, 7.891, 20.434], [4.71, 1.69, 15.866], [2.4, 8.021, 13.722], [4.196, 3.907, 19.504], [4.217, 2.571, 20.837], [7.872, 9.368, 18.26], [1.108, 9.604, 16.752], [2.98, 3.098, 14.574], [2.443, 0.305, 18.841], [6.61, 9.974, 16.274], [8.816, 2.843, 16.892], [1.501, 1.448, 15.921], [3.636, 5.351, 13.653], [5.246, 7.252, 14.307], [2.016, 4.52, 9.861], [5.969, 0.939, 16.835], [5.812, 3.236, 19.156], [9.773, 2.043, 15.779]]}, "structure_after_r2SCAN": {"cell_angstrom": [10.5, 10.5, 30.0], "elements": "O Si O Si O O Si Si O Si O Si O O O O Si O O O O Si Si O O O Si O O O O O Si O O O O Si O O O O Si O O Si Si Si O O O Si O O Si O O O O O O Si Si O O O O O Si Si Si Si O Hf O O Hf O O O Hf Hf O O O Hf O Hf O Hf O O Hf O O O O Hf O O O O O Hf Hf O O Hf Hf O O Hf Hf O Hf O O Hf O O O O O O O O Hf O Hf O Hf O O O O O O Hf O O O Hf Hf Hf O Ge O Ac O O O Ge O Ac O O O O Ge Ac Ac O O Ge O O", "tags": "0011100001111100010101111001100101010111011010111111001101100000000000111122222221121211112122221211111121212222222221211112222111221212111121111111111111111111111111", "positions_angstrom": [[10.264, 2.8, 5.729], [2.263, 7.018, 7.274], [4.03, 8.616, 16.522], [7.672, 10.422, 12.29], [2.494, 6.587, 11.442], [3.798, 2.827, 8.519], [10.419, 5.594, 7.769], [8.931, 3.667, 6.238], [3.517, 6.931, 6.271], [2.844, 8.128, 12.069], [5.901, 1.97, 10.336], [3.428, 3.683, 9.808], [7.972, 4.248, 12.005], [4.578, 0.169, 10.997], [2.628, 7.058, 8.854], [5.298, 7.05, 8.095], [6.586, 6.3, 8.687], [0.403, 0.591, 11.042], [7.691, 7.498, 8.752], [8.974, 6.454, 10.865], [1.378, 5.684, 7.091], [10.477, 0.827, 12.62], [5.817, 7.94, 12.866], [8.936, 2.566, 10.174], [1.916, 9.021, 11.119], [4.754, 1.205, 6.577], [3.985, 2.627, 6.914], [7.266, 10.147, 10.697], [9.979, 7.56, 18.187], [5.816, 10.239, 8.548], [1.142, 0.468, 6.36], [4.482, 8.151, 11.872], [9.658, 3.0, 8.8], [7.502, 1.578, 12.344], [2.437, 2.69, 6.366], [5.444, 4.064, 14.474], [10.167, 6.987, 8.546], [7.626, 5.721, 11.389], [4.924, 1.854, 13.087], [1.254, 3.638, 16.724], [7.506, 3.908, 5.452], [9.202, 10.249, 12.769], [5.949, 0.321, 10.044], [3.308, 9.922, 7.67], [1.188, 0.573, 13.594], [5.055, 7.336, 6.507], [0.664, 9.699, 10.306], [9.101, 7.504, 9.632], [6.654, 5.56, 10.113], [9.904, 2.381, 12.589], [9.781, 8.824, 10.255], [4.651, 2.662, 14.501], [1.452, 8.335, 6.766], [1.031, 9.946, 8.766], [2.791, 5.946, 9.99], [3.54, 2.806, 11.16], [5.306, 8.948, 6.284], [4.232, 5.128, 9.999], [6.849, 6.779, 12.326], [5.923, 6.235, 5.642], [10.247, 4.506, 8.952], [1.723, 9.815, 7.344], [6.281, 4.722, 6.213], [6.855, 5.044, 7.702], [4.933, 3.802, 6.285], [8.547, 2.899, 7.621], [9.44, 5.187, 6.548], [0.447, 2.175, 8.214], [0.943, 2.064, 6.645], [4.836, 10.209, 7.242], [4.722, 1.727, 11.509], [8.546, 2.725, 11.767], [5.89, 7.78, 18.294], [9.688, 6.101, 16.708], [0.834, 6.002, 24.096], [0.829, 8.444, 24.158], [9.584, 2.056, 23.735], [2.58, 6.051, 22.138], [4.33, 6.001, 24.095], [2.581, 0.804, 22.154], [2.58, 7.297, 23.727], [2.558, 1.091, 20.106], [6.65, 9.347, 13.008], [9.581, 8.776, 22.345], [8.123, 7.106, 16.205], [6.083, 2.056, 23.736], [9.598, 5.064, 18.583], [7.776, 3.766, 18.857], [0.84, 4.942, 20.522], [2.541, 6.465, 20.039], [6.078, 6.055, 22.137], [8.702, 4.33, 16.239], [0.833, 4.639, 22.62], [2.581, 3.522, 22.338], [7.832, 8.444, 24.16], [0.832, 3.201, 24.154], [7.765, -0.236, 20.407], [9.581, 7.3, 23.728], [7.906, 2.23, 20.166], [0.838, 7.566, 20.31], [4.304, 7.478, 20.174], [2.662, 2.753, 18.809], [4.39, -0.335, 20.398], [9.629, 6.468, 20.088], [4.331, 9.89, 22.636], [9.582, 2.584, 18.198], [9.584, 6.052, 22.141], [0.91, 9.054, 18.684], [7.833, 9.892, 22.638], [6.083, 3.526, 22.341], [7.833, 0.759, 24.113], [2.582, 2.054, 23.736], [0.831, 9.891, 22.636], [9.585, 3.522, 22.336], [7.835, 4.638, 22.617], [0.835, 0.757, 24.112], [4.33, 8.442, 24.156], [9.52, 0.974, 20.045], [4.333, 0.756, 24.111], [5.704, 0.21, 18.158], [4.254, 4.909, 20.277], [3.251, 5.907, 15.723], [2.531, 7.796, 18.408], [6.083, 8.78, 22.348], [7.835, 3.201, 24.15], [6.082, 0.808, 22.154], [6.081, 7.298, 23.727], [4.253, 4.237, 17.449], [2.328, 7.927, 15.721], [0.705, 2.176, 20.218], [4.331, 4.638, 22.619], [2.58, 8.777, 22.345], [7.85, 4.921, 20.528], [9.582, 0.803, 22.155], [0.88, -0.328, 20.499], [7.83, 6.004, 24.091], [2.01, 5.356, 18.382], [4.222, 8.939, 18.546], [0.803, 6.543, 15.754], [6.58, 5.312, 18.398], [4.331, 3.199, 24.152], [0.762, 3.696, 18.897], [6.068, 1.096, 20.096], [6.182, 6.505, 19.972], [9.863, -0.115, 18.418], [2.654, 4.698, 16.86], [7.344, 2.229, 16.946], [5.875, 6.155, 16.252], [7.921, 7.486, 20.043], [4.817, 1.603, 15.73], [2.486, 7.965, 13.631], [4.287, 3.501, 19.172], [4.289, 2.183, 20.517], [7.949, 9.011, 17.799], [1.175, 9.296, 16.5], [3.082, 3.095, 14.528], [2.57, -0.067, 18.46], [7.072, 10.154, 15.809], [9.013, 2.621, 16.434], [1.708, 1.179, 15.804], [3.573, 5.26, 13.425], [5.17, 7.179, 14.117], [2.005, 4.505, 9.84], [6.211, 0.895, 16.552], [5.912, 2.846, 18.912], [9.909, 1.608, 15.458]]}, "run_times": ["melt and quench of 2 cells with the learned potential PET-MAD, 64 runs (166 atoms): 2,563 to 6,130 s each on 4 vCPUs (AMD EPYC, Intel Xeon).", "r²SCAN relaxation, 128 runs (166 atoms): 280 to 3,673 s each on 16 vCPUs (AMD EPYC, Intel Xeon).", "HSE06 single point, 4 runs (166 atoms): 729 to 1,142 s each on 16 vCPUs (AMD EPYC)."]}